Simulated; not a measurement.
{"property": "how strain changes a hop's barrier", "host": "monoclinic ZrO2", "formula": "ZrO2", "defect": "an interstitial Ar", "symbol": "Ar_i", "method": "Plane-wave PAW DFT, in a supercell of 144 sites with one k-point away from Γ, Gaussian smearing of 0.01 eV and no symmetry, at 0 K and without vibrations, dispersion or spin–orbit coupling. The starts are the lowest form and the highest saddle of the lowest path for long-range travel that a search with elastic bands had found in r²SCAN, without strain and with an older build. r²SCAN relaxed the atoms to 0.005 eV/Å without strain, and to 0.01 at each strain of the series. The saddle, to twice those forces, came from a minimum-mode search that tested its curvature and order once but not its ends, and was mostly followed by relaxations across that mode and our own Newton steps along it. HSE06 and PBEsol each moved the atoms again, without strain. Each method has its own lattice and elastic constants, and its cutoff's middle is 570 eV in r²SCAN, 510 eV in HSE06 and 510 eV in PBEsol. Each relaxed cell was searched for lower electronic states. A strained one starts from the unstrained structure and magnetic order, so another form may come lower under strain. Dipoles come from the stress less the perfect supercell's, averaged over the defect's own symmetry.", "known_error": "This kind missed its check against measurements. The main methods missed five measured migration volumes, all small, by 93% of their mean size on average. Only one was in a host with a gap, germanium, where r²SCAN has the right sign but over twice the size. No saddle's anisotropy was checked. A migration volume can depend on the supercell's size, mostly in oxides and Ge. In r²SCAN a larger supercell changed 13 of 77 migration volumes by over 10% and 0.5 Å³, with a median of 19% among those. Ten of them were among the 32 in oxides, and two among the five in Ge.", "definitions": "Strain and stress are positive in tension. The conventional cell's a lies along x and its b in the plane of x and y, and tensors are listed as xx, yy, zz, yz, xz and xy. The elastic dipole is minus the formation energy's slope in the strain, with the atoms' chemical potentials fixed. The relaxation volume is that energy's slope in the pressure, where 1 Å³ is 6.24 meV/GPa. It's the crystal's change of volume at a fixed number of sites. An atom's listed neighbours are only its nearest, and may leave out bonds that are over about a tenth longer. The barrier is the saddle's energy over the lowest form's, which needn't lie beside it, and leaves out the defect's formation. The migration dipole is the saddle's less the mean over the lowest form's orientations, and a positive migration volume means that pressure raises the barrier. Under biaxial strain the crystal is a film on the named plane with a free face, and under uniaxial stress a bar along the named direction with free sides, both by linear elasticity.", "notes": ["This charge needn't be the stable one at a given Fermi level.", "The series changes the barrier by more than the margin at which the search met another form and another path's top. No such rival was strained, so at the larger strains this needn't be the barrier to travel.", "Without strain, one such path runs only within one plane, or any equivalent one, and the search found none as low that spreads further.", "At a biaxial strain of -2% in r²SCAN, the saddle may have changed its form, as an atom moved 0.36 Å."], "host_crystal": {"space_group": "P2_1/c", "a_b_c_Å": {"r²SCAN": [5.153, 5.225, 5.33], "HSE06": [5.15, 5.197, 5.323], "PBEsol": [5.128, 5.211, 5.296]}, "β_in_r²SCAN_degrees": 99.4, "volume_per_atom_Å3": {"r²SCAN": 11.8, "HSE06": 11.71, "PBEsol": 11.63}, "bulk_modulus_GPa": {"r²SCAN": 176, "HSE06": 203, "PBEsol": 170}, "elastic_constants_in_r²SCAN_GPa": {"C11": 320, "C12": 175, "C13": 88, "C15": 48, "C22": 399, "C23": 166, "C25": -6, "C33": 248, "C35": 9, "C44": 86, "C46": -10, "C55": 89, "C66": 130}, "band_gap_eV": {"r²SCAN": 4.15, "HSE06": 5.3, "PBEsol": 3.59}, "gap_under_pressure_meV_per_GPa": {"r²SCAN": 0.8, "HSE06": -3.6, "PBEsol": 6.0}}, "lowest_form": {"charge": 0, "net_spin_μB": 0, "structure_in_r²SCAN": {"point_group_within_0.1_Å": "1", "in_words": "One Ar lies between the sites, with 7 O at 2.38 to 2.72 Å, 3 Zr at 2.53 to 2.69 Å and 1 Zr at 3.00 Å. One O has 2 Zr at 2.12 to 2.15 Å, 1 Zr at 2.32 Å, 1 Ar at 2.38 Å and 1 O at 2.48 Å, and lies 0.76 Å from a site of O, which in the perfect crystal has 3 neighbours at a mean 2.09 Å. The host's other largest moves are O by 0.42 Å and O by 0.33 Å.", "nearest_atoms_Å": ["O 0.38 0.73 -0.86", "Ar -0.38 -0.73 0.86", "Zr -1.08 1.79 0.26", "Zr -0.65 -0.38 -2.39", "Zr 1.94 -0.88 -0.26", "O 0.86 -2.74 0.42", "O -2.35 -1.99 1.58", "O 0.62 0.90 -3.32", "O -0.48 1.25 2.38", "Zr -1.62 -0.45 3.04", "O 0.15 -1.60 3.24", "O -1.76 -2.03 -1.09", "O -2.71 0.61 1.29", "Zr -1.07 -3.59 0.25"]}, "Bader_charges_and_volumes_in_r²SCAN": "Ar -0.06 e and 14.4 Å³; O -1.31 e and 12.0 Å³; the perfect host's O -1.34 e and 12.7 Å³; the perfect host's Zr +2.69 e and 10.0 Å³", "elastic_dipole_eV": {"r²SCAN": [12.7, 15.2, 16.2, -0.1, -1.7, -0.7], "HSE06": [12.4, 16.0, 14.7, 0.1, -1.8, -0.6], "PBEsol": [12.0, 13.9, 16.1, -0.2, -1.9, -0.4]}, "relaxation_volume_Å3": {"r²SCAN": 13.8, "HSE06": 11.3, "PBEsol": 14.0}}, "saddle": {"charge": 0, "net_spin_μB": 0, "structure_in_r²SCAN": {"point_group_within_0.1_Å": "1", "in_words": "One Ar has 7 O at 2.36 to 2.81 Å, 2 Zr at 2.38 to 2.44 Å, 1 Zr at 2.76 Å and 1 Zr at 3.06 Å, and lies 0.87 Å from a site of O, which in the perfect crystal has 4 neighbours at a mean 2.21 Å. One O lies between the sites, with 2 Zr at 2.05 to 2.06 Å, 2 O at 2.24 to 2.39 Å, 1 Zr at 2.25 Å and 1 Ar at 2.36 Å. The host's other largest moves are O by 0.48 Å, Zr by 0.42 Å, O by 0.35 Å and Zr by 0.33 Å.", "nearest_atoms_Å": ["O -1.01 -0.59 0.10", "Ar 1.01 0.59 -0.10", "Zr -1.02 -0.88 -1.93", "Zr -1.54 1.33 0.64", "O -0.17 -2.53 -0.65", "Zr 0.76 -1.46 1.19", "Zr 1.51 2.12 -1.86", "O 2.72 -0.15 1.37", "O -2.05 0.93 -1.42", "O -2.82 0.14 1.61", "O 2.29 2.74 0.17", "O -0.24 0.29 2.35", "O 3.21 0.92 -1.42", "O -0.11 2.96 -0.71", "O 0.65 0.41 -2.88", "Zr 3.87 1.44 0.61"]}, "Bader_charges_and_volumes_in_r²SCAN": "Ar -0.05 e and 15.1 Å³; O -1.26 e and 10.4 Å³", "elastic_dipole_eV": {"r²SCAN": [27.5, 31.0, 24.6, -11.6, -1.1, 6.6], "HSE06": [27.5, 30.8, 24.8, -12.1, -1.4, 7.1], "PBEsol": [25.7, 30.2, 22.6, -10.7, -0.9, 6.2]}, "relaxation_volume_Å3": {"r²SCAN": 24.0, "HSE06": 21.3, "PBEsol": 23.1}}, "hop": {"largest_moves_between_its_ends": "Ar by (0.4, -2.5, -2.6) Å", "barrier_eV": {"r²SCAN": 2.4, "HSE06": 2.38, "PBEsol": 2.3}, "migration_dipole_eV": {"r²SCAN": [14.8, 15.9, 8.5, -11.6, 0.6, 6.6], "HSE06": [15.1, 14.8, 10.1, -12.1, 0.4, 7.1], "PBEsol": [13.7, 16.2, 6.4, -10.7, 0.9, 6.2]}, "migration_volume_Å3": {"r²SCAN": 10.2, "HSE06": 10.0, "PBEsol": 9.0}, "slopes_of_the_barrier": {"meV_per_%_of_biaxial_strain": {"(0 0 1)": {"r²SCAN": -219, "HSE06": -201, "PBEsol": -234}}, "meV_per_%_of_strain_under_uniaxial_stress": {"[1 0 0]": {"r²SCAN": -73, "HSE06": -76, "PBEsol": -61}}}, "classical_rates_with_an_assumed_prefactor_of_1e13_per_s": {"at_400_°C": {"log10_of_hops_per_s": {"r²SCAN": -5.0, "HSE06": -4.9, "PBEsol": -4.2}, "factor_at_1_GPa_of_pressure": {"r²SCAN": 0.33, "HSE06": 0.34, "PBEsol": 0.38}, "range_of_the_methods_in_decades": 0.7}}}, "agreement_of_the_methods": "Each of the defect's volumes and slopes has 3 methods. Of the 5 that aren't close to zero, they agree on every sign, and their range is a median 14% of the largest size.", "series_in_r²SCAN": {"hydrostatic_pressure": {"volume_change_%": [-1.5, 0.0, 1.5], "pressure_GPa": [2.44, 0.0, -2.84], "lowest_form": {"change_in_formation_energy_meV": [245, 0, -213], "mean_distance_from_Ar_to_its_5_nearest_O_Å": [2.458, 2.465, 2.472]}, "saddle": {"change_in_formation_energy_meV": [396, 0, -393], "mean_distance_from_Ar_to_its_4_nearest_O_Å": [2.444, 2.458, 2.47]}, "barrier_eV": [2.55, 2.399, 2.219]}, "biaxial_strain_on_(0 0 1)": {"strain_%": [-2.0, -1.0, 0.0, 1.0, 2.0], "stress_GPa": [-7.99, -4.03, 0.0, 3.92, 7.67], "volume_change_per_unit_strain": 0.99, "lowest_form": {"change_in_formation_energy_meV": [266, 123, 0, -125, -260], "mean_distance_from_Ar_to_its_5_nearest_O_Å": [2.47, 2.467, 2.465, 2.466, 2.472]}, "saddle": {"change_in_formation_energy_meV": [523, 308, 0, -360, -754], "mean_distance_from_Ar_to_its_4_nearest_O_Å": [2.514, 2.463, 2.458, 2.462, 2.468]}, "barrier_eV": [2.656, 2.584, 2.399, 2.164, 1.905]}, "uniaxial_stress_along_[1 0 0]": {"strain_%": [-1.0, 0.0, 1.0], "stress_GPa": [-2.08, 0.0, 2.22], "volume_change_per_unit_strain": 0.52, "lowest_form": {"change_in_formation_energy_meV": [67, 0, -61], "mean_distance_from_Ar_to_its_5_nearest_O_Å": [2.468, 2.465, 2.464]}, "saddle": {"change_in_formation_energy_meV": [135, 0, -140], "mean_distance_from_Ar_to_its_4_nearest_O_Å": [2.45, 2.458, 2.465]}, "barrier_eV": [2.467, 2.399, 2.32]}}, "run_times": ["r²SCAN relaxation and search for lower states of the perfect supercell, in the DFT code (144 atoms): 147 s on 8 vCPUs (AMD EPYC).", "r²SCAN relaxation and search for lower states, in the DFT code (145 atoms): 248 s on 8 vCPUs (Intel Xeon).", "r²SCAN relaxations and searches for lower states under strain of the perfect supercell, in the DFT code, 3 runs (144 atoms): 333 to 593 s each on 8 vCPUs (AMD EPYC).", "r²SCAN relaxations and searches for lower states under strain, in the DFT code (145 atoms): 2,340 s on 8 vCPUs (Intel Xeon).", "r²SCAN saddle search and search for lower states, in the DFT code (145 atoms): 1,040 s on 8 vCPUs (Intel Xeon).", "r²SCAN saddle searches and searches for lower states under strain, in the DFT code (145 atoms): 3,796 s on 8 vCPUs (Intel Xeon).", "HSE06 relaxation and search for lower states of the perfect supercell, in the DFT code (144 atoms): 37 s on one H200.", "HSE06 relaxation and search for lower states, in the DFT code (145 atoms): 32 s on one H100.", "HSE06 saddle search and search for lower states, in the DFT code (145 atoms): 47 s on one H100.", "PBEsol relaxation and search for lower states of the perfect supercell, in the DFT code (144 atoms): 89 s on 8 vCPUs (AMD EPYC).", "PBEsol relaxation and search for lower states, in the DFT code (145 atoms): 137 s on 8 vCPUs (AMD EPYC).", "PBEsol saddle search and search for lower states, in the DFT code (145 atoms): 196 s on 8 vCPUs (Intel Xeon)."]}